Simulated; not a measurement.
{"formula": "BaSrTi2O6", "space_group": "I4mm", "property": "relaxed structure and formation energy", "method": {"name": "r²SCAN", "program": "dft", "known_error": "On oxides and halides in our tests, it missed measured formation enthalpies by 0.07 eV per atom and volumes by 1% on average. Its competing phases and elements may have used one too. Put on one zero, their energies agreed within 0.13 meV per atom in nine of ten, but about one magnetic run in fifty ended in another state."}, "notes": ["The hull is built from a list of measured and predicted phases of these elements, in the same method. Most of those were relaxed by a learned potential and then loosely by DFT, which in a few left the potential's cell as it was.", "In our tests the cohesive energies of 22 transition metals missed by 0.4 eV per atom on average, and a compound carries its elements' errors in proportion.", "A label such as O1 counts that element's sites, in the structure's order.", "The formation energy is relative to bcc Ba, fcc Sr (ferromagnetic in r²SCAN, unlike the real metal; the moments lower that metal by about 8 meV per Sr atom), ω-Ti (lower in r²SCAN than its usual form) and O₂ molecules.", "Our list of phases has no other structure of this formula, so none was compared.", "The gap in r²SCAN is typically 20 to 30% too narrow, by our tests."], "values": {"formation_energy_eV_per_atom": -3.421, "energy_above_hull_meV_per_atom": 10, "cohesive_energy_eV_per_atom": 6.45, "band_gap_eV": 2.26, "gap_is_direct": true, "least_direct_gap_eV": 2.26, "density_g_per_cm3": 5.55, "volume_Å3_per_atom": 12.46, "magnetic_order": "none", "dimensions_of_bonding": 3, "is_polar": true, "nearest_neighbours_Å": {"Ti–O": 1.85, "Sr–O": 2.72, "Ba–O": 2.77}, "neighbours": {"Ba": "12 O (4 at 2.77, 4 at 2.79 and 4 at 2.86 Å) [BaO₁₂ cuboctahedron]", "Sr": "12 O (4 at 2.72, 4 at 2.79 and 4 at 2.90 Å) [SrO₁₂ cuboctahedron]", "Ti": "6 O (1 at 1.85, 4 at 1.98 and 1 at 2.16 Å) [TiO₆ octahedron, uneven bonds, angles 86 to 94°]", "O1": "2 Ti at 1.85 and 2.16 Å (180° apart), 2 Ba at 2.79 Å and 2 Sr at 2.79 Å", "O2": "2 Ti at 1.98 Å (172° apart), 2 Sr at 2.72 and 2.90 Å and 2 Ba at 2.77 and 2.86 Å"}, "shortest_distances_of_other_pairs_Å": {"Ba–Ti": 3.4, "Sr–Ti": 3.43, "Ti–Ti": 3.94, "Ba–Sr": 3.94}, "lowest_mixture_of_other_formulas": [{"formula": "BaTiO3", "space_group": "R3m", "share_of_atoms": 0.5, "formation_energy_eV_per_atom": -3.408, "structure_is_from": "the Materials Project"}, {"formula": "SrTiO3", "space_group": "I4/mcm", "share_of_atoms": 0.5, "formation_energy_eV_per_atom": -3.454, "structure_is_from": "the Materials Project"}], "energy_above_that_mixture_meV_per_atom": 10}, "measured": ["Measured on Ba0.5Sr0.5TiO3 (alloy, Pm-3m): optical gap 3.05 eV (film, spin-coated at 5500 rpm on Si(100), annealed 850 C, reflectance Tauc plot).", "Measured on Ba0.5Sr0.5TiO3 (alloy, Pm-3m): optical gap 3.2 eV (film, spin-coated at 8000 rpm on Si(100), annealed 850 C, reflectance Tauc plot).", "Measured on Ba0.5Sr0.5TiO3 (alloy, Pm-3m): optical gap 3.96 eV (film).", "Measured on BaSrTi2O6 (alloy, Pm-3m): smallest direct gap 3.96 eV (film, optical transmittance)."], "structure": {"cell": {"a": 5.574, "c": 8.021}, "sites": [["Ba", "2a", 0, 0, 0], ["Sr", "2a", 0, 0, 0.4944], ["Ti", "4b", 0, 0.5, 0.2428], ["O", "4b", 0, 0.5, 0.0125], ["O", "8c", 0.2489, 0.2489, 0.2593]], "relaxed_in": "r²SCAN", "before_relaxation": {"source": "an ordered model of a disordered alloy, made by putting other elements into a structure from the Materials Project or the Crystallography Open Database and relaxing it with the learned potential PET-OMat", "space_group": "I4mm", "cell": {"a": 5.617, "c": 8.206}, "sites": [["Ba", "2a", 0, 0, 0], ["Sr", "2a", 0, 0, 0.4901], ["Ti", "4b", 0, 0.5, 0.2416], ["O", "4b", 0, 0.5, 0.018], ["O", "8c", 0.2482, 0.2482, 0.2636]]}}, "notes_on_the_results": {"notes": ["DFT reaches this structure both by itself and after a learned potential has taken the relaxation's first steps. No distortion of lower symmetry was looked for, except any that an order of spins or orbitals brings, so the crystal may be unstable against one.", "Through its 12 O, Ba shares faces with 6 Sr and 8 Ti, and corners with 12 Ba. Through its 12 O, Sr shares faces with 6 Ba and 8 Ti, and corners with 12 Sr. Through its 6 O, Ti shares faces with 4 Ba and 4 Sr, and corners with 6 Ti (Ti–O–Ti 172 to 180°).", "No moments survive from a start with parallel spins.", "The band gap is direct, at Γ."]}, "run_times": {"relaxation_and_ground_state": ["The learned potential PET-MAD, first guess at the structure, which DFT may not use (10 atoms): 16 s on 4 vCPUs (AMD EPYC).", "r²SCAN single point, 2 runs (10 atoms, 75 k-points, spin-polarised): 5 to 9 s each on 4 vCPUs (AMD EPYC).", "r²SCAN relaxation, 2 runs (10 atoms, 75 k-points): 5 s (6 steps) and 6 s (8 steps) on 4 vCPUs (AMD EPYC).", "r²SCAN relaxation (10 atoms, 7×7×7 k-mesh, 2 steps): 5 s on 16 vCPUs (AMD EPYC).", "r²SCAN single point with band energies, 2 runs (10 atoms, 75 k-points): 5 s (bands at 61 k-points) and 6 s (bands at 3 k-points) on 4 vCPUs (AMD EPYC).", "Together these used 4.8 vCPU-minutes."]}}